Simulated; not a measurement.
{"formula": "MgAu2(SO4)4", "space_group": "Fdd2", "property": "large polarons", "method": {"name": "r²SCAN, by Fröhlich's model and Feynman's solution of it, from the band masses, the Born charges and the vibrations at Γ", "program": "dft", "known_error": "In our tests on six simple semiconductors and halides, the electrons' coupling lay within 20% of the value that follows from measurements in five (listed by Devreese, arXiv:cond-mat/0004497) and was half of it in CuCl (whose measured phonon we took from memory), and holes, edges of d or f bands and compounds of Pb, Bi or Po weren't tested."}, "notes": ["Spin–orbit coupling is left out. Where an edge is made of the levels of Au, other than s levels, it can change that carrier's mass severalfold, and the other values change with the mass.", "Masses are in electron masses, at the polar phonons' energy from each band edge, and α is the Fröhlich coupling. The model leaves out short-range forces, which can trap a carrier whatever its α.", "Here k is in the reciprocal vectors of the cell that is given.", "The remaining notes are on the crystal's structure and ground state.", "In our tests on compounds of Rh, Ir, Pd, Pt or Au with oxygen or a halogen, the gap in r²SCAN was typically 30 to 50% narrower than HSE06's, which may itself be too wide."], "structure": {"cell": {"a": 14.515, "b": 16.761, "c": 10.364}, "sites": [["Mg", "8a", 0, 0, 0.0002], ["Au", "16b", 0.0946, 0.1222, 0.5499], ["S", "16b", 0.0565, 0.1272, 0.2594], ["S", "16b", 0.1122, 0.3798, 0.0949], ["O", "16b", 0.0283, 0.3257, 0.0711], ["O", "16b", 0.0298, 0.3228, 0.7782], ["O", "16b", 0.0492, 0.074, 0.1505], ["O", "16b", 0.0626, 0.0756, 0.8713], ["O", "16b", 0.0665, 0.0732, 0.3767], ["O", "16b", 0.0939, 0.4414, 0.1867], ["O", "16b", 0.1215, 0.1741, 0.7176], ["O", "16b", 0.1191, 0.434, 0.5034]], "relaxed_in": "r²SCAN", "starting_structure": "a calculated one from the Materials Project"}, "values": {"electron_frohlich_coupling": null, "electron_polaron_binding_meV": null, "electron_polaron_mass_m_e": null, "hole_frohlich_coupling": 6.26, "hole_polaron_binding_meV": null, "hole_polaron_mass_m_e": null, "mean_longitudinal_polar_phonon_meV": 64}, "ground_state": {"method": "r²SCAN", "program": "dft", "energy_above_hull_meV_per_atom": 0, "magnetic_order": "none"}, "notes_on_the_results": {"notes": ["ε∞ is 3.20 and ε₀ is 5.75, and 1/ε∞ − 1/ε₀, as a mean over directions, is 0.137. The longitudinal polar modes that screen most lie between 33 and 148 meV. One mean stands for them only roughly.", "Electrons, at a point near k = (0, 0, 0.57): by our interpolation, one of their bands is flat, or curves the other way, in some direction, so no mass is given, and the model isn't applied.", "Holes, at Γ: the conductivity mass is 13, and α uses ⟨√m⟩² = 8.4. Summed over the polar modes, α is 6.26, and with a mean phonon of 63 meV the length √(ħ/2mω) is 2.7 Å. The polaron is bound by 447 meV, and its mass is 110. The polaron's binding and mass count as no value, since so strongly coupled a carrier may well trap itself and hop, which a large polaron's model doesn't describe. Many carriers would lie further from the edge than the band was followed, so the conductivity mass and the polaron's mass are rough.", "Each band within 0.12 eV of an edge is calculated out to 0.4 Å⁻¹ from it, and interpolated smoothly between the calculated directions. The conductivity mass is from the carriers' mean squared speed in those bands, by Boltzmann's weights. Their kT is set to two fifths of the phonons' energy, so that a parabolic band's current would be carried at that energy.", "For the coupling and the range of masses, a band is taken as a parabola in each direction, which understates α and the polaron's mass where it flattens further out. Where it doesn't reach the phonons' energy, the parabola is fitted where it comes nearest to that, and is rough. In the coupling, a split-off band counts by its Boltzmann factor at 300 K, or is left out if it's over 0.04 eV away and flat in some direction. A polaron's mass is the conductivity mass times the factor that Feynman's whole solution gives for the ellipsoid that best fits its band."]}, "run_times": {"this_property": ["r²SCAN DFPT Γ-point phonons, permittivity and Born charges with their ground state (46 atoms, 3×3×3 k-mesh, further k-points of its own for the field's response): 3.6 min on 16 vCPUs (AMD EPYC).", "r²SCAN single point with band energies, 2 runs (46 atoms, 16 k-points): 38 s (bands at 56 k-points) and 65 s (bands at 106 k-points) on 16 vCPUs (AMD EPYC).", "r²SCAN single point with band energies (46 atoms, 16 k-points, bands at 1 k-point): 43 s on 4 vCPUs (Intel Xeon).", "r²SCAN single point with band energies (46 atoms, 16 k-points, bands at 169 k-points): 2.8 min on 16 vCPUs (Intel Xeon).", "Together these used 2.2 vCPU-hours."]}}